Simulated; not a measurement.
{"formula": "BaCuAmS3", "space_group": "Cmcm", "property": "relaxed structure and formation energy", "method": {"name": "r²SCAN", "program": "dft", "known_error": "On compounds of Pa to Cm in our tests, with or without rVV10, it missed over 50 measured formation enthalpies by 0.07 to 0.08 eV per atom and 147 volumes by 2.2% on average."}, "notes": ["DFT took every step of the relaxation. No distortion of lower symmetry was looked for, except any that an order of spins or orbitals brings, so the crystal may be unstable against one.", "The values with spin–orbit coupling rest on a further run, with no atom moved and the spins started along c. All the others leave it out. With Pa to Cm we haven't tested the coupling's effect on the formation energy against measurement, and it can differ much between functionals and between programs.", "The hull is built from a list of measured and predicted phases of these elements, in the same method. Most of those were relaxed by a learned potential and then loosely by DFT, which in a few left the potential's cell as it was.", "In our tests the cohesive energies of 22 transition metals missed by 0.4 eV per atom on average, and a compound carries its elements' errors in proportion.", "In our tests the cohesive energies of Th to Cm missed by up to 1 eV per atom.", "The density takes Am's mass number as 243.", "The states at the Fermi level are averaged over about 0.1 eV.", "A label such as S1 counts that element's sites, in the structure's order.", "Nearly all the compounds of Am from which the hull is built are copies of like elements' compounds, so a missing competing phase is likelier than usual.", "A partly filled 5f shell has several states in r²SCAN, and a calculation can end in one that is up to 0.1 eV per atom above the lowest, with another gap and another ranking of the magnetic orders. In our tests against measurement, r²SCAN bound trivalent americium too weakly, by about 0.8 eV for each Am atom, and tetravalent by 0.4. So it can make americium divalent where it really isn't.", "The moments on americium are the spins alone, without the orbital moment. In trivalent americium, the usual kind, the orbital moment cancels the spin, so americium may really have no moment.", "Americium has no stable isotope, so this crystal is radioactive.", "r²SCAN puts the filled 5f levels of americium too high and the empty ones too low, which can close a gap, and then makes its magnetic order unreliable.", "r²SCAN can give a metal moments that are too large, or that the real one lacks, and can choose the wrong order."], "caution": "Some of these results are doubtful; see the notes after them.", "structure": {"cell": {"a": 4.073, "b": 13.445, "c": 10.488}, "sites": [["Ba", "4c", 0, 0.2565, 0.25], ["Cu", "4c", 0, 0.5339, 0.25], ["Am", "4a", 0, 0, 0], ["S", "4c", 0, 0.9385, 0.25], ["S", "8f", 0, 0.3661, 0.5698]], "relaxed_in": "r²SCAN", "before_relaxation": {"source": "a guess, made by putting other elements into another crystal's structure, with its cell estimated from like compounds, by learned potentials and a fit to DFT's volumes", "space_group": "Cmcm", "cell": {"a": 4.08, "b": 13.525, "c": 10.534}, "sites": [["Ba", "4c", 0, 0.2553, 0.25], ["Cu", "4c", 0, 0.5327, 0.25], ["Am", "4a", 0, 0, 0], ["S", "4c", 0, 0.9359, 0.25], ["S", "8f", 0, 0.3667, 0.5728]]}}, "values": {"formation_energy_eV_per_atom": -1.794, "energy_above_hull_meV_per_atom": 0, "cohesive_energy_eV_per_atom": 4.64, "band_gap_eV": 0.0, "states_at_fermi_level_per_eV_per_atom": 0.44, "unenhanced_sommerfeld_coefficient_mJ_per_K2_per_mol_of_atoms": 1.03, "density_g_per_cm3": 6.25, "volume_Å3_per_atom": 23.93, "magnetic_order": "ferromagnetic", "kind_of_order_is_decided_in_this_method": false, "net_moment_μB_per_formula_unit": 6.0, "formation_energy_with_spin_orbit_eV_per_atom": -1.815, "band_gap_with_spin_orbit_eV": 0.0, "states_at_fermi_level_with_spin_orbit_per_eV_per_atom": 0.58, "dimensions_of_bonding": 3, "is_polar": false, "nearest_neighbours_Å": {"Cu–S": 2.32, "Am–S": 2.75, "Ba–S": 3.18}, "neighbours": {"Ba": "8 S (2 at 3.18, 4 at 3.23 and 2 at 3.66 Å) and 2 Cu at 3.62 Å [1 more S at 4.28 Å]", "Cu": "4 S (2 at 2.32 and 2 at 2.41 Å) [CuS₄ tetrahedron, angles 108 to 116°]", "Am": "6 S (2 at 2.75 and 4 at 2.82 Å) [AmS₆ octahedron, angles 87 to 93°]", "S1": "2 Cu at 2.41 Å (116° apart), 2 Am at 2.75 Å and 2 Ba at 3.18 Å", "S2": "1 Cu at 2.32 Å, 2 Am at 2.82 Å and 3 Ba (2 at 3.23 and 1 at 3.66 Å)"}, "shortest_distances_of_other_pairs_Å": {"Cu–Am": 3.35}, "lowest_mixture_of_other_formulas": [{"formula": "Ba2Cu2AmS5", "space_group": "C2/m", "share_of_atoms": 0.667, "formation_energy_eV_per_atom": -1.633, "structure_is_by_analogy": true}, {"formula": "Am3S4", "space_group": "I-43d", "share_of_atoms": 0.233, "formation_energy_eV_per_atom": -2.149, "structure_is_by_analogy": true}, {"formula": "BaS", "space_group": "Fm-3m", "share_of_atoms": 0.067, "formation_energy_eV_per_atom": -2.428, "structure_is_from": "the Materials Project"}, {"formula": "Cu", "share_of_atoms": 0.033}], "energy_above_that_mixture_meV_per_atom": -42}, "notes_on_the_results": {"notes": ["Through its 8 S, Ba shares faces with 2 Ba, edges with 4 Ba, 3 Cu and 6 Am, and corners with 4 Cu and 4 Am. Through its 4 S, Cu shares edges with 3 Ba and 4 Am, and corners with 4 Ba and 2 Cu (Cu–S–Cu 116°). Through its 6 S, Am shares edges with 6 Ba, 4 Cu and 2 Am, and corners with 4 Ba and 2 Am (Am–S–Am 145°).", "The formation energy is relative to bcc Ba, fcc Cu, distorted double hcp Am (antiferromagnetic in r²SCAN, unlike the real metal) and orthorhombic S₈.", "Another structure of this formula, one built by analogy with a form of BaLaCuS₃, in space group Pnma, lies 33 meV per atom above the crystal.", "The relaxed crystal is itself among the listed phases, one built by analogy with a form of BaGdCuS₃.", "The magnetic order is undecided, since the lowest states are too close to rank with confidence."]}, "run_times": {"relaxation_and_ground_state": ["r²SCAN single point (12 atoms, 48 k-points, spin-polarised): 2.1 min on 4 vCPUs (Intel Xeon).", "r²SCAN single point, 13 runs (spin-polarised): from 33 s (12 atoms, 160 k-points, light settings) to 2.8 min (48 atoms, 48 k-points, light settings) on 16 vCPUs (Intel Xeon), summing to 16 min.", "r²SCAN relaxation (12 atoms, 144 k-points, spin-polarised, 6 steps): 2.5 min on 16 vCPUs (Intel Xeon).", "r²SCAN single point with band energies, 2 runs (12 atoms, 288 k-points, spin-polarised): 68 s (bands at 8 k-points) and 93 s (bands at 160 k-points) on 16 vCPUs (Intel Xeon).", "r²SCAN single point with density of states (12 atoms, 96 k-points, 768-point k-mesh for the density of states, spin-polarised): 59 s on 16 vCPUs (Intel Xeon).", "r²SCAN+SOC single point with density of states (12 atoms, 96 k-points, 768-point k-mesh for the density of states): 12 min on 16 vCPUs (Intel Xeon).", "Together these used 9.2 vCPU-hours."]}}